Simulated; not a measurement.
{"formula": "TlBaYBr6", "space_group": "P-31c", "property": "electric field gradients and quadrupole couplings", "method": {"name": "r²SCAN+rVV10", "program": "dft", "known_error": "In our tests on 74 crystals, 83 quadrupole couplings of various elements lay typically 10% from the measured ones, and within 25% four times in five, though small ones can be far off."}, "notes": ["The gradients are for atoms at rest. Vzz is the tensor's principal value of largest size. A coupling is the size of eQVzz/h, for the isotope's tabulated quadrupole moment Q (Stone, IAEA, INDC(NDS)-0833, 2021).", "Spin–orbit coupling is left out, which can move the gradients at and beside Tl. In our tests it moved some heavy elements' by next to nothing, and Bi's in Bi₂Se₃ by over half.", "We haven't compared a gradient at Tl with measurement, so the known error doesn't cover it.", "The remaining notes are on the crystal's structure and ground state.", "The gap of a halide in r²SCAN+rVV10 is typically 25 to 35% too narrow, by our tests.", "With spin–orbit coupling a gap in r²SCAN+rVV10 is usually too narrow, so it needn't be nearer the real one than the gap without."], "caution": "Some of these results are doubtful; see the notes after them.", "values": {"sites": {"Tl": {"Vzz_1e21_V_per_m2": 3.88, "asymmetry": 0.0}, "Ba": {"Vzz_1e21_V_per_m2": 5.28, "asymmetry": 0.0, "isotope": "137Ba", "quadrupole_coupling_size_MHz": 30.1, "highest_NQR_line_MHz": 15.1}, "Y": {"Vzz_1e21_V_per_m2": 0.37, "asymmetry": 0.0}, "Br": {"Vzz_1e21_V_per_m2": 8.57, "asymmetry": 0.96, "Vzz_axis": "at 13° to its shortest bond (to Y)", "isotope": "79Br", "quadrupole_coupling_size_MHz": 63.9, "highest_NQR_line_MHz": 36.6}}}, "structure": {"cell": {"a": 7.904, "c": 12.849}, "sites": [["Tl", "2b", 0, 0, 0], ["Ba", "2c", "1/3", "2/3", 0.25], ["Y", "2d", "2/3", "1/3", 0.25], ["Br", "12i", 0.0398, 0.3809, 0.6251]], "relaxed_in": "r²SCAN+rVV10", "starting_structure": "a calculated one from the Alexandria database"}, "ground_state": {"method": "r²SCAN+rVV10", "program": "dft", "energy_above_hull_meV_per_atom": 74, "magnetic_order": "none"}, "notes_on_the_results": {"notes": ["By Löwdin's projections, Br's p orbital along the axis of Vzz holds 1.75 electrons, and the two across it 1.84 each on average. These counts move charge from anions to cations, so they compare only between sites with like neighbours, and to about 0.03 electron. In our tests an imbalance of under 0.2 electron followed the gradient poorly.", "Where the asymmetry is near 1, Vzz's sign and axis say little."]}, "run_times": {"this_property": ["r²SCAN+rVV10 single point with electric field gradients (18 atoms, 75 k-points): 12 s on 16 vCPUs (Intel Xeon).", "r²SCAN+rVV10 single point (18 atoms, 75 k-points): 21 s on 16 vCPUs (Intel Xeon).", "Together these used 8.8 vCPU-minutes."]}}